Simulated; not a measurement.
{"formula": "ZrSiO4", "space_group": "I4_1/amd", "property": "infrared spectrum", "method": {"name": "r²SCAN, from the harmonic vibrations at Γ and the Born charges", "program": "dft", "known_error": "In our tests of r²SCAN on 200 measured infrared and Raman lines of 41 crystals, half of the frequencies were within 1.6% and nine in ten within 7%, soft ones worst, but no intensity was compared with a measurement."}, "notes": ["By symmetry, the optical modes are 2A1g + 4B1g + B2g + 5Eg, seen in Raman spectra alone; 3A2u + 4Eu, seen in infrared spectra alone; and A1u + A2g + B1u + 2B2u, seen in neither.", "The lines are at their harmonic, transverse frequencies. Stability away from Γ wasn't calculated. Only some are described one by one, mostly the strongest. Intensities are areas, averaged over directions and for a mole of the formula as it's written. A relative one has the largest as 100, and is null where symmetry forbids the line. Brackets give the direction of the field that is absorbed. Only the main shares of the kinetic energy are given. A line with no motion named may still stretch bonds.", "The remaining notes are on the crystal's structure and ground state.", "The gap in r²SCAN is typically 20 to 30% too narrow, by our tests."], "structure": {"origin_choice": 2, "cell": {"a": 6.624, "c": 5.988}, "sites": [["Zr", "4a", 0, 0.75, 0.125], ["Si", "4b", 0, 0.25, 0.375], ["O", "16h", 0, 0.066, 0.1959]], "relaxed_in": "r²SCAN", "starting_structure": "a measured one from the Crystallography Open Database"}, "values": {"infrared_active_lines": 7, "strongest_line_cm-1": 868, "its_intensity_km_per_mol": 2536, "total_intensity_km_per_mol": 6304, "highest_polar_longitudinal_frequency_cm-1": 1100, "lines": [{"frequency_cm-1": 138, "symmetry": "B1u", "relative_intensity": null, "raman_active": false, "kinetic_energy": "O 100%", "motion": "turns SiO₄ groups"}, {"frequency_cm-1": 271, "symmetry": "Eu (⊥ c)", "relative_intensity": 51, "raman_active": false, "kinetic_energy": "Zr 47%, O 46%"}, {"frequency_cm-1": 327, "symmetry": "A2u (∥ c)", "relative_intensity": 36, "raman_active": false, "kinetic_energy": "O 55%, Zr 43%", "motion": "stretches Zr–O"}, {"frequency_cm-1": 371, "symmetry": "Eu (⊥ c)", "relative_intensity": 9, "raman_active": false, "kinetic_energy": "O 100%", "motion": "turns SiO₄ groups"}, {"frequency_cm-1": 429, "symmetry": "Eu (⊥ c)", "relative_intensity": 3, "raman_active": false, "kinetic_energy": "O 58%, Si 40%", "motion": "bends SiO₄ groups"}, {"frequency_cm-1": 599, "symmetry": "A2u (∥ c)", "relative_intensity": 8, "raman_active": false, "kinetic_energy": "O 52%, Si 41%", "motion": "bends SiO₄ groups"}, {"frequency_cm-1": 868, "symmetry": "Eu (⊥ c)", "relative_intensity": 100, "raman_active": false, "kinetic_energy": "O 62%, Si 38%", "motion": "stretches Si–O antisymmetrically"}, {"frequency_cm-1": 977, "symmetry": "A2u (∥ c)", "relative_intensity": 42, "raman_active": false, "kinetic_energy": "O 58%, Si 42%", "motion": "stretches Si–O antisymmetrically"}, {"frequency_cm-1": 1011, "symmetry": "B1g", "relative_intensity": null, "raman_active": true, "kinetic_energy": "O 64%, Si 35%", "motion": "stretches Si–O antisymmetrically"}], "all_absorbing_lines_cm-1": [271, 327, 371, 429, 599, 868, 977], "their_relative_intensities": [51, 36, 9, 3, 8, 100, 42]}, "ground_state": {"method": "r²SCAN", "program": "dft", "energy_above_hull_meV_per_atom": 0, "magnetic_order": "none"}, "notes_on_the_results": {"notes": ["The Born charges, as means over directions and each element's atoms, are 5.17 for Zr, 3.62 for Si and −2.20 for O."]}, "run_times": {"this_property": ["r²SCAN DFPT Γ-point phonons, permittivity and Born charges with their ground state (12 atoms, 4×4×4 k-mesh): 44 s on 16 vCPUs (AMD EPYC)."]}}